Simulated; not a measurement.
{"formula": "In5Bi3", "space_group": "I4/mcm", "property": "Bader charges", "method": {"name": "r²SCAN+rVV10, with Bader's analysis of the density", "program": "our DFT code", "known_error": "In our tests on over 100 crystals, our DFT code's and VASP's mean charges of an element differed by 0.01 e in the median, and by about 0.3 e at most, in perchlorates, where our DFT code's match a calculation with all the electrons."}, "notes": ["Sites are numbered by element in the order of the structure's list, and are given only where an element's atoms differ by 0.05 e or more.", "A Bader charge is not an oxidation state: in a salt it's usually smaller, and in an alloy it also counts how the atoms share the space.", "Our own script averages the atoms' charges, and gives any maximum of the density on a bond between two like atoms of a non-metal or metalloid to those atoms.", "Electrons between the atoms, as in an electride, count as an atom's unless the density has a maximum there.", "The values leave out spin–orbit coupling."], "structure": {"cell": {"a": 8.425, "c": 12.701}, "sites": [["In", "4c", 0, 0, 0], ["In", "16l", 0.1449, 0.6449, 0.1662], ["Bi", "4a", 0, 0, 0.25], ["Bi", "8h", 0.3455, 0.8455, 0]], "relaxed_in": "r²SCAN+rVV10", "starting_structure": "a calculated one from the Materials Project"}, "values": {"mean_charges_e": {"In": 0.22, "Bi": -0.36}, "charges_of_unlike_sites_e": {"In1": 0.31, "In2": 0.19, "Bi1": -0.3, "Bi2": -0.4}, "mean_basin_volumes_Å3": {"In": 25.3, "Bi": 33.0}}, "ground_state": {"method": "r²SCAN+rVV10", "program": "our DFT code", "energy_above_hull_meV_per_atom": 54, "magnetic_order": "none"}, "run_times": {"this_property": ["Our DFT code, r²SCAN+rVV10 single point with Bader charges (16 atoms, 200 k-points): 17 s on 16 vCPUs (AMD EPYC)."]}}